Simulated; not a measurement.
{"formula": "Na2CaRuO4", "space_group": "Imma", "property": "magnetic ground state among collinear orders", "method": {"name": "r²SCAN", "program": "dft", "known_error": "On insulators without a U in our tests, it told rightly whether a magnet has a net moment or is an antiferromagnet in 124 of 135, missed measured ordered moments by 0.4 μB on average, and gave an order to 9 of 22 that really have none. Its competing phases and elements may have used any of our builds. Put on one zero, their energies agreed within 0.13 meV per atom in nine of ten, but about one magnetic run in fifty ended in another state."}, "notes": ["The moments are spins alone, and a site's is that within a sphere whose radius is about 0.4 of its atom's shortest bond. That holds only a third to three quarters of a 4d or 5d ion's spin.", "A label such as O2 counts that element's sites, in the structure's order."], "caution": "Some of these results are doubtful; see the notes after them.", "structure": {"cell": {"a": 6.428, "b": 6.54, "c": 9.1}, "sites": [["Na", "4a", 0, 0, 0], ["Na", "4c", 0.25, 0.25, 0.25], ["Ca", "4b", 0, 0, 0.5], ["Ru", "4d", 0.25, 0.25, 0.75], ["O", "8h", 0, 0.0442, 0.7494], ["O", "8i", 0.2447, 0.25, 0.5328]], "relaxed_in": "r²SCAN", "starting_structure": "a calculated one from the Alexandria database"}, "values": {"magnetic_order": "antiferromagnetic", "kind_of_order_is_decided_in_this_method": true, "net_moment_μB_per_formula_unit": 0.0, "site_moments_μB": {"Ru": [1.12, -1.12], "O2": [0.17, -0.17]}, "list_of_orders": [{"order": "the ground state's order (spins opposed in all of the Ru–Ru pairs at 3.21 Å, none at 5.61 Å and none at 6.54 Å)", "energy_meV_per_magnetic_atom": -21}, {"order": "spins opposed in all of the Ru–Ru pairs at 3.21 Å, half at 5.61 Å and all at 6.54 Å", "energy_meV_per_magnetic_atom": -18.6}, {"order": "spins opposed in all of the Ru–Ru pairs at 3.21 Å, all at 5.61 Å and none at 6.54 Å", "energy_meV_per_magnetic_atom": -16.4}, {"order": "spins opposed in half of the Ru–Ru pairs at 3.21 Å, half at 5.61 Å and none at 6.54 Å", "energy_meV_per_magnetic_atom": -13.1}, {"order": "parallel spins", "energy_meV_per_magnetic_atom": 0}]}, "ground_state": {"method": "r²SCAN", "program": "dft", "energy_above_hull_meV_per_atom": 25}, "notes_on_the_results": {"notes": ["By their coarse meshes of k-points, the list's energies can be several meV off.", "Spins are opposed in all of the Ru–Ru pairs at 3.21 Å. The spins form alternating (100) layers, 3.2 Å apart.", "This is the lowest state found from 11 collinear starts. The list's distances and energies, per Ru, are from rougher runs with fewer k-points, on the structure relaxed from parallel spins. With the two compared states relaxed and with the full k-points, this state lies 21 meV per Ru below parallel spins. The list leaves out further states, from −11.9 up.", "Without a U, the gap in r²SCAN of a compound with moments on an open d shell can be several times too narrow.", "The ground state leaves out spin–orbit coupling, which is strong on Ru, and can change or remove the moments, and with them the order and any gap."]}}